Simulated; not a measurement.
{"formula": "Zr2Ni3Ir3", "space_group": "Pmmm", "property": "relaxed structure and formation energy", "method": {"name": "r²SCAN", "program": "dft", "known_error": "On magnetic metals in our tests, it missed measured formation enthalpies by 0.08 eV per atom and volumes by 2% on average. Its competing phases and elements may have used any of our builds. Put on one zero, their energies agreed within 0.13 meV per atom in nine of ten, but about one magnetic run in fifty ended in another state."}, "notes": ["A learned potential took the relaxation's first steps, and DFT finished it. No distortion of lower symmetry was looked for, except any that an order of spins or orbitals brings, so the crystal may be unstable against one.", "The values with spin–orbit coupling rest on a further run, with no atom moved and the spins started along c. All the others leave it out.", "The hull is built from a list of measured and predicted phases of these elements, in the same method. Most of those were relaxed by a learned potential and then loosely by DFT, which in a few left the potential's cell as it was.", "In our tests the cohesive energies of 22 transition metals missed by 0.4 eV per atom on average, and a compound carries its elements' errors in proportion.", "The states at the Fermi level are averaged over about 0.1 eV.", "A label such as Ni1 counts that element's sites, in the structure's order.", "The formation energy is relative to ω-Zr (lower in r²SCAN than its usual form), ferromagnetic fcc Ni and fcc Ir.", "Our list of phases has no other structure of this formula, so none was compared.", "r²SCAN can give a metal moments that are too large, or that the real one lacks, and can choose the wrong order."], "structure": {"cell": {"a": 3.893, "b": 3.88, "c": 7.598}, "sites": [["Zr", "2q", 0, 0, 0.247], ["Ni", "1b", 0.5, 0, 0], ["Ni", "2t", 0.5, 0.5, 0.247], ["Ir", "1d", 0.5, 0, 0.5], ["Ir", "1e", 0, 0.5, 0], ["Ir", "1g", 0, 0.5, 0.5]], "relaxed_in": "r²SCAN", "before_relaxation": {"source": "a calculated one from the Alexandria database", "space_group": "Pmmm", "cell": {"a": 3.897, "b": 3.911, "c": 7.718}, "sites": [["Zr", "2q", 0, 0, 0.2454], ["Ni", "1b", 0.5, 0, 0], ["Ni", "2t", 0.5, 0.5, 0.2492], ["Ir", "1d", 0.5, 0, 0.5], ["Ir", "1e", 0, 0.5, 0], ["Ir", "1g", 0, 0.5, 0.5]]}}, "values": {"formation_energy_eV_per_atom": -0.608, "energy_above_hull_meV_per_atom": 14, "cohesive_energy_eV_per_atom": 6.45, "band_gap_eV": 0.0, "states_at_fermi_level_per_eV_per_atom": 0.47, "unenhanced_sommerfeld_coefficient_mJ_per_K2_per_mol_of_atoms": 1.11, "density_g_per_cm3": 13.53, "volume_Å3_per_atom": 14.35, "magnetic_order": "ferromagnetic", "kind_of_order_is_decided_in_this_method": true, "net_moment_μB_per_formula_unit": 1.65, "formation_energy_with_spin_orbit_eV_per_atom": -0.601, "band_gap_with_spin_orbit_eV": 0.0, "states_at_fermi_level_with_spin_orbit_per_eV_per_atom": 0.52, "dimensions_of_bonding": 3, "is_polar": false, "nearest_neighbours_Å": {"Ni–Ir": 2.7, "Ni–Ni": 2.7, "Zr–Ir": 2.7}, "neighbours": {"Zr": "6 Ir (2 at 2.70, 2 at 2.73 and 2 at 2.74 Å) and 6 Ni (2 at 2.70 and 4 at 2.75 Å) [cuboctahedron]", "Ni1": "4 Ni at 2.70 Å, 4 Zr at 2.70 Å and 4 Ir at 2.75 Å [cuboctahedron]", "Ni2": "2 Ni at 2.70 Å, 6 Ir (2 at 2.70, 2 at 2.73 and 2 at 2.74 Å) and 4 Zr at 2.75 Å [cuboctahedron]", "Ir1": "4 Ni at 2.73 Å, 4 Zr at 2.74 Å and 4 Ir at 2.75 Å [cuboctahedron]", "Ir2": "4 Zr at 2.70 Å and 8 Ni (4 at 2.70 and 4 at 2.75 Å) [cuboctahedron]", "Ir3": "4 Zr at 2.73 Å, 4 Ni at 2.74 Å and 4 Ir at 2.75 Å [cuboctahedron]"}, "shortest_distances_of_other_pairs_Å": {"Zr–Zr": 3.75}, "lowest_mixture_of_other_formulas": [{"formula": "ZrIr3", "space_group": "Pm-3m", "share_of_atoms": 0.5, "formation_energy_eV_per_atom": -0.802, "structure_is_from": "the Materials Project"}, {"formula": "ZrNi3", "space_group": "P6_3/mmc", "share_of_atoms": 0.5, "formation_energy_eV_per_atom": -0.441, "structure_is_from": "the Materials Project"}], "energy_above_that_mixture_meV_per_atom": 14}, "run_times": {"relaxation_and_ground_state": ["The learned potential PET-OMat, first guess at the structure, which DFT may not use (8 atoms): 10 s on 4 vCPUs (AMD EPYC).", "r²SCAN single point, 14 runs (8 atoms): from 9 s (294 k-points, light settings) to 20 s (800 k-points) on 4 vCPUs (AMD EPYC), summing to 3.8 min.", "r²SCAN single point, 6 runs (spin-polarised): from 13 s (8 atoms, 800 k-points) to 35 s (16 atoms, 150 k-points, light settings) on 16 vCPUs (AMD EPYC), summing to 2.6 min.", "r²SCAN relaxation, 4 runs (8 atoms): from 9 s (320 k-points, 5 steps) to 20 s (800 k-points, spin-polarised, 4 steps) on 16 vCPUs, summing to 57 s.", "r²SCAN single point, 12 runs (16 atoms, spin-polarised, light settings): from 51 s (160 k-points) to 2.6 min (147 k-points) on 16 vCPUs (AMD EPYC), summing to 17 min.", "r²SCAN single point with band energies (8 atoms, 800 k-points, bands at 304 k-points, spin-polarised): 15 s on 16 vCPUs (AMD EPYC).", "r²SCAN single point with density of states (8 atoms, 160 k-points, 1,280-point k-mesh for the density of states, spin-polarised): 16 s on 16 vCPUs (AMD EPYC).", "r²SCAN+SOC single point with density of states (8 atoms, 160 k-points, 1,280-point k-mesh for the density of states): 33 s on 16 vCPUs (AMD EPYC).", "Together these used 6.1 vCPU-hours."]}}